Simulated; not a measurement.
{"formula": "LiRhO2", "space_group": "Fd-3m", "property": "band gap under pressure", "method": {"name": "r²SCAN, from cells of slightly less and more volume with the shape and atoms relaxed, at 0 K", "program": "dft", "known_error": "In our tests of r²SCAN on nine mostly stiff crystals without moments, the gap's dE/d ln V was on average 1.0 eV from the measured one and its dE/dP 7 meV per GPa, though a soft crystal's error per GPa can be many times that."}, "notes": ["The remaining notes are on the crystal's structure and ground state.", "A real form can lie above another if it is made at high pressure or temperature. DFT can also misrank two forms, as r²SCAN puts rutile above anatase, and hcp Co above bcc.", "In our tests on compounds of Rh, Ir, Pd, Pt or Au with oxygen or a halogen, the gap in r²SCAN was typically 30 to 50% narrower than HSE06's, which may itself be too wide."], "structure": {"origin_choice": 2, "cell": {"a": 8.479}, "sites": [["Li", "16c", 0, 0, 0], ["Rh", "16d", 0.5, 0.5, 0.5], ["O", "32e", 0.2571, 0.2571, 0.2571]], "relaxed_in": "r²SCAN", "starting_structure": "a calculated one from the Materials Project"}, "values": {"gap_slope_with_pressure_meV_per_GPa": 11.0, "gap_slope_with_log_volume_eV": -1.46, "least_direct_gap_slope_with_log_volume_eV": -1.45, "hydrostatic_bulk_modulus_GPa": 133}, "ground_state": {"method": "r²SCAN", "program": "dft", "energy_above_hull_meV_per_atom": 8, "band_gap_eV": 1.85, "magnetic_order": "none"}, "notes_on_the_results": {"notes": ["With 2% less and more volume (steps of 0.02 in ln V), and the shape and atoms relaxed, the pressure changes by +2.77 and −2.55 GPa, which is a bulk modulus of 133 GPa.", "The r²SCAN gap changes by +30 meV when squeezed and by −29 meV when stretched, so dE/d ln V is −1.46 eV and dE/dP is 11.0 meV per GPa.", "The gap stays direct, so the least direct gap has nearly the same slope.", "The remaining notes are on the crystal's structure and ground state.", "The crystal lies 8 meV per atom above another structure of this formula, a measured one (COD 1008161) in space group R-3m."]}, "run_times": {"this_property": ["r²SCAN relaxation in a fixed cell, 3 runs (16 atoms, 7×7×7 k-mesh): from 6 s to 8 s (both of those: 3 steps) on 16 vCPUs (AMD EPYC), summing to 21 s.", "r²SCAN single point with band energies, 3 runs (16 atoms, 4×4×4 k-mesh): from 11 s (bands at 24 k-points) to 12 s (bands at 25 k-points) on 4 vCPUs (AMD EPYC), summing to 35 s.", "Together these used 7.9 vCPU-minutes."]}}